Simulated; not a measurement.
{"material": "amorphous SiO₂/largely crystalline HfO₂ with an oxide layer of 50% La and 50% Mg", "family": "dipole layers between amorphous silica and largely crystalline hafnia", "design": {"dopant": "La", "codopant": "Mg", "share": 50}, "added_cations_1e14_per_cm2": {"La": 3.63, "Mg": 3.63}, "method": "Learned potentials made this structure. NEP89 quenched the two films, and PET-MAD relaxed them, and then, with every mass set to 25 u, melted the middle of the stack at 5000 K, held it at 3200 K for 4.5 ps, cooled it to 1400 K in 9 ps and then to 100 K, and relaxed it. r²SCAN at 500 eV (PAW, Γ point, dipole correction) then relaxed it for up to 12 steps, towards 0.12 eV/Å. Atoms tagged 0 stayed where the potentials put them, and those tagged 2 moved as one body. The undoped stacks' and crystalline oxides' values were calculated beforehand in the DFT code, with the same PAW files. A threshold shift is the vacuum step of a blank, which is the same stack with a layer of HfO₂, less this stack's.", "check_against_measurements": "This method missed its check: for six elements, differences between mean shifts were 0.32 V off, where 0.25 was allowed and predicting no change gives 0.44. That supports a large change's direction, and not its size. The other quantities are unchecked.", "limits": "There is no silicon channel, gate metal or fixed charge, and the layer was put at the interface by hand. The potentials have no explicit long-range electrostatics. PET-MAD's energies favour large dipoles more than r²SCAN's do, so it probably exaggerates differences between layers. The slab's free faces can set its gap. The melt's height is fixed by an assumed volume for each oxide, which the added thickness mostly repeats.", "note": "This is one small glass. Its step scatters from glass to glass by 0.6 to 1.2 V, depending on the layer, so only the mean of many is a prediction. A state's shares are as the DFT code divides it among the atoms, and another division would give other shares.", "zero_of_the_shifts": "The blank only adds HfO₂ to HfO₂, which should shift nothing, yet its vacuum step lies 0.26 ± 0.05 V from that of the stack with no layer, for an unknown cause. So the zero of these shifts is unsure by about that much, and those from the blank were mostly more negative than the measured ones.", "threshold_shift_of_all_cells_V": {"mean": -0.512, "standard_error": 0.077, "cells": 128, "mean_from_the_stack_with_no_layer": -0.247}, "r2SCAN": {"vacuum_step_hafnia_less_silica_eV": -0.405, "slab_gap_eV": 4.13, "highest_filled_state_shares": {"O": 0.81, "Si": 0.0, "Hf": 0.01, "Mg": 0.01, "La": 0.17}, "lowest_empty_state_shares": {"O": 0.46, "Si": 0.03, "Hf": 0.48, "Mg": 0.01, "La": 0.02}, "threshold_shift_V": -1.29, "largest_force_left_eV_per_angstrom": 0.085, "dopants": {"La": {"effective_coordination_number": 4.55, "oxygen_bond_angstrom": 2.361, "share_of_its_oxygens_on_Si": 0.33, "share_of_its_oxygens_on_Hf": 0.53}, "Mg": {"effective_coordination_number": 4.06, "oxygen_bond_angstrom": 1.979, "share_of_its_oxygens_on_Si": 0.44, "share_of_its_oxygens_on_Hf": 0.69}}, "Si_O_Si_bridges": 42, "oxygens_on_one_Si": 12, "O_O_bonds": 0}, "structure_from_the_learned_potentials": {"cell_angstrom": [10.5, 10.5, 29.0], "elements": "O O O O O Si Si O O O O O O O Si O O Si O O O Si Si Si Si O O Si O O O Si O Si O O O O O O O Si O O O Si O Si O O Si Si O O Si O Si O O Si Si O O O Si O Si O O Si O Si O O O O Hf Hf O Hf Hf O O O O O O O O Hf O O Hf Hf O Hf O Hf Hf O O O Hf O Hf Hf O Hf O Hf O O O O Hf O Hf Hf O Hf O Hf O Hf O O O O O O O O O O O O O O O Hf Hf Hf O O Mg O O O O O O La O La Mg O Mg O Mg La O La", "tags": "000100001100000111100001011101001111100100100110101111101101001110011110211212212211111222212122211111211222112122121222111211122212112221212112111111111111111111", "positions_angstrom": [[8.595, 2.858, 5.325], [7.49, 2.323, 7.635], [4.572, 2.184, 7.92], [5.106, 7.293, 12.596], [8.938, 7.068, 8.576], [7.246, 3.088, 6.226], [4.482, 1.883, 6.33], [7.182, 4.684, 6.509], [10.12, 4.246, 11.611], [3.427, 2.364, 10.326], [0.291, 10.341, 7.99], [3.583, 8.041, 5.873], [9.866, 8.601, 6.283], [5.073, 6.066, 6.437], [10.054, 2.414, 5.927], [1.382, 7.146, 15.286], [2.238, 4.112, 11.945], [4.663, 1.752, 9.464], [6.013, 2.285, 10.222], [5.875, 2.416, 5.646], [7.478, 7.368, 6.475], [3.532, 6.531, 6.477], [8.811, 2.454, 8.557], [4.789, 7.245, 14.206], [6.568, 6.095, 7.012], [8.726, 3.763, 9.453], [2.109, 9.719, 10.466], [6.232, 2.773, 11.764], [2.935, 6.519, 7.998], [3.618, 4.888, 9.87], [10.207, 0.818, 5.589], [3.209, 9.513, 6.461], [7.573, 3.664, 11.829], [0.764, 9.858, 11.377], [0.359, 0.836, 11.887], [0.097, 4.264, 14.836], [8.944, 1.14, 9.502], [2.65, 5.409, 5.663], [6.499, 6.269, 8.633], [4.563, 0.186, 9.65], [4.184, 0.282, 6.085], [2.167, 3.931, 6.204], [1.184, 5.644, 10.02], [8.343, 9.506, 8.102], [10.048, 2.59, 7.537], [7.656, 6.853, 9.627], [2.753, 3.451, 14.643], [9.527, 10.202, 8.999], [8.257, 5.917, 10.784], [0.786, 3.398, 5.501], [3.536, 3.791, 11.048], [2.42, 8.272, 15.883], [9.955, 9.441, 10.358], [4.357, 8.355, 10.422], [0.978, 5.114, 11.579], [2.064, 4.099, 7.839], [3.487, 9.478, 9.65], [6.129, 7.811, 14.932], [1.741, 9.798, 5.865], [8.682, 4.387, 10.926], [8.673, 8.107, 7.307], [3.147, 9.31, 8.063], [0.591, 8.937, 12.668], [6.144, 9.649, 12.298], [7.569, 7.455, 15.733], [3.262, 2.797, 5.8], [2.335, 5.307, 8.91], [6.95, 8.015, 10.507], [4.094, 5.798, 14.444], [5.635, 8.374, 11.469], [9.271, 0.277, 14.329], [0.245, 10.005, 6.399], [3.94, 2.754, 23.608], [4.949, 2.74, 20.068], [4.731, 4.52, 17.778], [1.498, 2.753, 23.669], [9.057, 0.831, 19.49], [2.647, 4.502, 23.243], [9.148, 8.002, 21.654], [3.252, 2.995, 16.7], [0.059, 6.252, 22.144], [9.188, 9.758, 23.605], [5.105, 6.17, 19.997], [2.616, 9.84, 19.118], [5.05, 9.879, 19.842], [7.946, 6.549, 19.361], [0.994, 6.098, 12.845], [9.188, 2.757, 23.607], [6.746, 2.755, 23.662], [2.646, 1.002, 23.242], [6.427, 1.005, 21.844], [2.618, 6.216, 19.475], [7.893, 4.504, 23.236], [3.823, 4.429, 19.58], [1.498, 9.751, 23.667], [0.061, 2.754, 22.138], [9.15, 1.011, 21.651], [1.823, 5.188, 14.654], [3.709, 1.097, 19.452], [6.664, 0.303, 16.382], [1.456, 2.075, 16.46], [4.284, 1.341, 17.594], [2.647, 8.001, 23.244], [3.702, 8.353, 14.825], [1.199, 6.264, 18.097], [5.309, 6.255, 22.134], [6.423, 4.505, 21.845], [7.894, 8.004, 23.236], [7.156, 6.036, 16.459], [10.417, 3.357, 16.542], [3.9, 1.005, 21.657], [0.139, 7.943, 18.005], [6.747, 6.255, 23.66], [3.94, 9.757, 23.614], [9.312, 8.038, 19.523], [3.898, 8.008, 21.658], [3.775, 8.127, 19.34], [7.896, 1.005, 23.234], [1.175, 1.004, 21.853], [0.062, 9.752, 22.138], [7.282, 4.232, 18.796], [9.035, 4.633, 19.57], [2.01, 4.846, 16.738], [5.309, 2.754, 22.136], [7.901, 9.435, 19.54], [10.437, 6.22, 20.008], [9.836, 2.75, 19.867], [1.173, 4.505, 21.857], [1.5, 6.252, 23.675], [3.943, 6.255, 23.611], [10.4, 9.764, 20.071], [6.748, 9.755, 23.662], [7.783, 8.533, 16.969], [2.764, 7.678, 17.389], [9.145, 4.51, 21.652], [3.896, 4.508, 21.654], [9.188, 6.254, 23.616], [8.736, 2.451, 16.313], [1.175, 7.999, 21.856], [6.522, 9.751, 18.14], [5.309, 9.755, 22.139], [6.333, 6.02, 18.29], [10.144, 4.843, 17.881], [6.425, 8.006, 21.846], [8.687, 0.402, 16.168], [4.862, 3.732, 12.074], [8.754, 7.493, 14.673], [4.975, 2.713, 15.491], [6.439, 1.703, 12.903], [9.868, 0.402, 17.745], [7.222, 1.16, 18.81], [8.446, 0.16, 12.424], [2.65, 2.928, 18.883], [5.189, 0.22, 14.418], [10.472, 7.575, 13.867], [1.725, 9.704, 16.016], [0.977, 9.802, 17.931], [5.366, 7.969, 18.114], [4.548, 3.916, 14.079], [1.262, 0.922, 14.219], [3.277, 0.624, 13.611], [6.559, 2.67, 17.188]]}, "structure_after_r2SCAN": {"cell_angstrom": [10.5, 10.5, 29.0], "elements": "O O O O O Si Si O O O O O O O Si O O Si O O O Si Si Si Si O O Si O O O Si O Si O O O O O O O Si O O O Si O Si O O Si Si O O Si O Si O O Si Si O O O Si O Si O O Si O Si O O O O Hf Hf O Hf Hf O O O O O O O O Hf O O Hf Hf O Hf O Hf Hf O O O Hf O Hf Hf O Hf O Hf O O O O Hf O Hf Hf O Hf O Hf O Hf O O O O O O O O O O O O O O O Hf Hf Hf O O Mg O O O O O O La O La Mg O Mg O Mg La O La", "tags": "000100001100000111100001011101001111100100100110101111101101001110011110211212212211111222212122211111211222112122121222111211122212112221212112111111111111111111", "positions_angstrom": [[8.595, 2.858, 5.325], [7.49, 2.323, 7.635], [4.572, 2.184, 7.92], [5.148, 7.172, 12.477], [8.938, 7.068, 8.576], [7.246, 3.088, 6.226], [4.482, 1.883, 6.33], [7.182, 4.684, 6.509], [10.127, 4.191, 11.581], [3.439, 2.331, 10.302], [0.291, 10.341, 7.99], [3.583, 8.041, 5.873], [9.866, 8.601, 6.283], [5.073, 6.066, 6.437], [10.054, 2.414, 5.927], [1.419, 7.08, 15.179], [2.231, 4.084, 11.899], [4.682, 1.727, 9.45], [6.043, 2.289, 10.153], [5.875, 2.416, 5.646], [7.478, 7.368, 6.475], [3.532, 6.531, 6.477], [8.811, 2.454, 8.557], [4.831, 7.206, 14.088], [6.568, 6.095, 7.012], [8.713, 3.77, 9.438], [2.14, 9.737, 10.414], [6.259, 2.748, 11.698], [2.935, 6.519, 7.998], [3.615, 4.872, 9.857], [10.207, 0.818, 5.589], [3.209, 9.513, 6.461], [7.548, 3.7, 11.801], [0.794, 9.868, 11.309], [0.345, 0.844, 11.747], [0.184, 4.105, 14.675], [8.938, 1.134, 9.495], [2.65, 5.409, 5.663], [6.499, 6.269, 8.633], [4.62, 0.158, 9.629], [4.184, 0.282, 6.085], [2.167, 3.931, 6.204], [1.158, 5.622, 9.981], [8.343, 9.506, 8.102], [10.048, 2.59, 7.537], [7.67, 6.84, 9.622], [2.846, 3.422, 14.494], [9.527, 10.202, 8.999], [8.3, 5.929, 10.78], [0.786, 3.398, 5.501], [3.54, 3.758, 11.02], [2.462, 8.231, 15.711], [9.973, 9.392, 10.318], [4.363, 8.302, 10.348], [0.968, 5.079, 11.532], [2.064, 4.099, 7.839], [3.517, 9.473, 9.631], [6.161, 7.808, 14.794], [1.741, 9.798, 5.865], [8.688, 4.386, 10.918], [8.673, 8.107, 7.307], [3.147, 9.31, 8.063], [0.682, 8.97, 12.616], [6.061, 9.589, 12.256], [7.628, 7.433, 15.528], [3.262, 2.797, 5.8], [2.335, 5.307, 8.91], [6.978, 8.025, 10.479], [4.15, 5.77, 14.379], [5.624, 8.312, 11.405], [9.291, 0.181, 14.171], [0.245, 10.005, 6.399], [4.02, 2.711, 23.352], [5.028, 2.695, 19.807], [4.795, 4.453, 17.534], [1.578, 2.71, 23.412], [9.125, 0.793, 19.259], [2.728, 4.459, 22.987], [9.228, 7.959, 21.398], [3.304, 2.922, 16.51], [0.139, 6.209, 21.888], [9.269, 9.714, 23.348], [5.177, 6.115, 19.743], [2.689, 9.788, 18.92], [5.129, 9.823, 19.601], [8.009, 6.505, 19.119], [0.997, 6.096, 12.757], [9.268, 2.714, 23.35], [6.827, 2.711, 23.405], [2.727, 0.959, 22.986], [6.508, 0.962, 21.587], [2.684, 6.156, 19.242], [7.974, 4.461, 22.979], [3.88, 4.377, 19.339], [1.578, 9.708, 23.411], [0.141, 2.711, 21.882], [9.23, 0.968, 21.394], [1.86, 5.111, 14.526], [3.763, 1.042, 19.232], [6.698, 0.215, 16.183], [1.513, 2.011, 16.29], [4.322, 1.256, 17.362], [2.727, 7.958, 22.988], [3.724, 8.322, 14.634], [1.25, 6.229, 17.877], [5.389, 6.212, 21.878], [6.504, 4.462, 21.588], [7.974, 7.96, 22.98], [7.241, 5.997, 16.219], [10.448, 3.252, 16.402], [3.98, 0.962, 21.4], [0.218, 7.918, 17.763], [6.828, 6.212, 23.404], [4.021, 9.714, 23.358], [9.374, 7.996, 19.264], [3.979, 7.965, 21.401], [3.852, 8.062, 19.104], [7.977, 0.962, 22.978], [1.256, 0.96, 21.596], [0.143, 9.709, 21.881], [7.358, 4.192, 18.54], [9.097, 4.605, 19.323], [2.075, 4.775, 16.578], [5.39, 2.711, 21.879], [7.978, 9.396, 19.328], [10.516, 6.188, 19.75], [9.913, 2.719, 19.587], [1.254, 4.462, 21.601], [1.58, 6.209, 23.418], [4.023, 6.212, 23.354], [10.479, 9.725, 19.807], [6.828, 9.712, 23.406], [7.897, 8.478, 16.78], [2.855, 7.644, 17.197], [9.225, 4.467, 21.395], [3.976, 4.465, 21.398], [9.269, 6.21, 23.359], [8.762, 2.395, 16.1], [1.256, 7.956, 21.599], [6.588, 9.683, 17.944], [5.389, 9.712, 21.882], [6.402, 5.962, 18.048], [10.182, 4.831, 17.626], [6.505, 7.962, 21.589], [8.702, 0.328, 15.985], [4.884, 3.696, 12.012], [8.766, 7.497, 14.416], [5.038, 2.605, 15.29], [6.488, 1.627, 12.777], [9.94, 0.4, 17.511], [7.288, 1.097, 18.596], [8.396, -0.024, 12.331], [2.702, 2.858, 18.69], [5.12, 0.221, 14.315], [10.544, 7.581, 13.767], [1.774, 9.663, 15.831], [1.035, 9.784, 17.746], [5.442, 7.908, 17.878], [4.647, 3.93, 14.0], [1.24, 0.913, 14.058], [3.244, 0.626, 13.398], [6.599, 2.595, 17.007]]}, "run_times": ["melt and quench of 2 cells with the learned potential PET-MAD, 64 runs (162 atoms): 2,331 to 4,431 s each on 4 vCPUs (AMD EPYC, Intel Xeon).", "r²SCAN relaxation, 128 runs (162 atoms): 132 to 919 s each on 16 vCPUs (AMD EPYC, Intel Xeon).", "HSE06 single point, 4 runs (162 atoms): 407 to 680 s each on 16 vCPUs (AMD EPYC, Intel Xeon)."]}